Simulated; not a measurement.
{"formula": "RhAs2", "space_group": "P2_1/c", "property": "Seebeck coefficient against doping and temperature", "of": {"carriers": "holes"}, "method": {"name": "Boltzmann equation at a constant relaxation time, on HSE06's bands with spin–orbit coupling, as our own script fitted them to its levels and r²SCAN's", "program": "Our DFT code and BoltzTraP2 26.3.1", "known_error": "In our tests on 16 doped crystals with gaps under 1 eV in r²SCAN, it missed 66 measured coefficients by 20 μV/K in the median, and nine in ten by under 70."}, "notes": ["BoltzTraP2 interpolated the bands from 809 k-points that symmetry leaves distinct, and misses further points near the edges by about 3 meV.", "Each mass is that of one parabolic band with as many holes and the same conductivity or Seebeck coefficient. Those are of the holes alone, and count the undoped crystal's own among them.", "The values without an axis are for grains of all orientations side by side. In so low a symmetry the axes are the conductivity's principal ones, which are found anew at each doping and temperature.", "While one sign of carrier conducts, the coefficient depends on how the relaxation time changes with energy, and not on its length. The second set of values has scattering in proportion to the density of states, which in doped crystals missed measurements by more, nearly always falling short, and sometimes had the wrong sign.", "The highest power factor is sought among the dopings of 10¹⁷ to 10²¹ per cm³ that give the coefficient the carriers' own sign, and leave the Fermi level within 0.5 eV of the gap.", "Doping only moves the Fermi level in the static crystal's bands, which is crude at 10²¹ per cm³. Phonon drag and polarons are left out, and whether the crystal can be so doped or so heated isn't calculated."], "caution": "The crystal's structure or ground state is in some doubt; see the notes after the results.", "structure": {"cell": {"a": 6.092, "b": 6.106, "c": 6.178, "beta": 114.17}, "sites": [["Rh", "4e", 0.2278, 0.0009, 0.2114], ["As", "4e", 0.1614, 0.1291, 0.8182], ["As", "4e", 0.3434, 0.6274, 0.1311]], "relaxed_in": "r²SCAN", "starting_structure": "a calculated one from the Materials Project"}, "values": {"net_doping_per_cm3": [1e+18, 1e+19, 1e+20, 1e+21], "seebeck_coefficient_microvolt_per_K": {"300 K": [523, 333, 174, 45], "600 K": [615, 445, 254, 85], "900 K": [204, 418, 299, 118]}, "seebeck_coefficient_with_scattering_by_density_of_states_microvolt_per_K": {"300 K": [394, 208, 98, 17], "600 K": [530, 347, 177, 42], "900 K": [331, 382, 228, 66]}, "seebeck_coefficient_by_axis_microvolt_per_K": {"best conducting": {"300 K": [497, 307, 153, 39], "600 K": [595, 419, 231, 78], "900 K": [228, 411, 280, 111]}, "second": {"300 K": [563, 371, 198, 51], "600 K": [626, 468, 273, 92], "900 K": [130, 405, 312, 122]}, "third": {"300 K": [577, 385, 208, 49], "600 K": [648, 477, 280, 89], "900 K": [257, 446, 315, 122]}}, "conductivity_over_relaxation_time_1e18_per_ohm_m_s": {"300 K": [0.068, 0.69, 7.1, 71], "600 K": [0.074, 0.71, 7.1, 65], "900 K": [0.39, 0.79, 6.7, 59]}, "conductivity_over_relaxation_time_by_axis_1e18_per_ohm_m_s": {"best conducting": {"300 K": [0.13, 1.3, 12, 88], "600 K": [0.11, 1.1, 10, 80], "900 K": [0.51, 1.1, 9.0, 72]}, "second": {"300 K": [0.04, 0.41, 4.9, 64], "600 K": [0.057, 0.55, 5.7, 58], "900 K": [0.38, 0.69, 5.7, 53]}, "third": {"300 K": [0.033, 0.34, 4.4, 62], "600 K": [0.051, 0.49, 5.3, 58], "900 K": [0.3, 0.62, 5.4, 52]}}, "undoped_seebeck_coefficient_microvolt_per_K": {"600 K": 194, "900 K": 141}, "undoped_seebeck_coefficient_with_scattering_by_density_of_states_microvolt_per_K": {"600 K": 402, "900 K": 301}, "undoped_seebeck_coefficient_by_axis_microvolt_per_K": {"best conducting": {"600 K": 274, "900 K": 163}, "second": {"600 K": 55, "900 K": 69}, "third": {"600 K": 213, "900 K": 197}}, "undoped_conductivity_over_relaxation_time_1e18_per_ohm_m_s": {"600 K": 0.019, "900 K": 0.38}, "undoped_conductivity_over_relaxation_time_by_axis_1e18_per_ohm_m_s": {"best conducting": {"600 K": 0.026, "900 K": 0.48}, "second": {"600 K": 0.017, "900 K": 0.36}, "third": {"600 K": 0.013, "900 K": 0.28}}, "undoped_carriers_of_each_sign_per_cm3": {"600 K": 1.7e+17, "900 K": 3.6e+18}, "fermi_level_below_the_valence_band_top_eV": {"300 K": [-0.07, -0.01, 0.07, 0.25], "600 K": [-0.22, -0.1, 0.03, 0.24], "900 K": [-0.29, -0.22, -0.04, 0.21]}, "conductivity_mass_in_electron_masses": {"300 K": [0.41, 0.41, 0.4, 0.4], "600 K": [0.4, 0.4, 0.4, 0.43], "900 K": [0.42, 0.42, 0.42, 0.48]}, "seebeck_mass_in_electron_masses": {"300 K": [1.3, 1.3, 1.7, 1.5], "600 K": [1.6, 1.6, 1.6, 1.5], "900 K": [1.6, 1.6, 1.6, 1.5]}, "highest_power_factor_over_relaxation_time_1e10_W_per_m_K2_s": {"300 K": 25, "600 K": 61, "900 K": 91}, "doping_at_that_power_factor_per_cm3": {"300 K": 2e+20, "600 K": 4e+20, "900 K": 5e+20}, "seebeck_coefficient_at_that_power_factor_microvolt_per_K": {"300 K": 119, "600 K": 150, "900 K": 166}, "gap_of_these_bands_eV": 0.68}, "ground_state": {"method": "r²SCAN", "program": "our DFT code", "energy_above_hull_meV_per_atom": 0, "magnetic_order": "none"}, "notes_on_the_results": {"notes": ["The bands are r²SCAN's, corrected by a fit to HSE06's own levels at 52 k-points. Near the edges the fit misses a point that is left out of it by about 9 meV, on average.", "The bands have a gap of 0.68 eV, against a gap of 0.38 eV in r²SCAN with spin–orbit coupling.", "Within 0.3 eV of their top, the valence bands have maxima at the zone-boundary point k = (0.5, 0, 0) (one valley), at a point near k = (0.5, 0.35, 0) (2 valleys, 0.05 eV lower), at a point near k = (0.39, 0.48, −0.56) (2 valleys, 0.06 eV lower), at a point near k = (0.4, 0.5, −0.57) (2 valleys, 0.08 eV lower) and further off at other points. Here k is in the reciprocal axes of the conventional cell. Valleys with a barrier of under 15 meV between them count as one.", "The undoped crystal's own electrons and holes change the coefficient by 10 μV/K or more up to 10¹⁸ per cm³ at 600 K and up to 10¹⁹ at 900 K, and the second set's often at heavier doping and lower temperature too. Those values hang on the gap, and on giving electrons and holes the same relaxation time.", "The undoped values hang on the gap, and the coefficient above all on the assumption that electrons and holes have the same relaxation time. At 300 K the gap is too wide for the sums to give them.", "The remaining notes are on the crystal's structure and ground state.", "An estimate puts this formula's other structure higher. It rests on a stored DFT result in ABINIT's r²SCAN, shifted by a fit to the scale of our DFT code's r²SCAN. Only the shift depends on a structure that a learned potential relaxed.", "In r²SCAN, a gap as narrow as this crystal's is often half the real one, or less."]}, "run_times": {"this_property": ["Our DFT code, r²SCAN+SOC single point with band energies, 16 runs (12 atoms, 96 k-points): from 25 s (bands at 10 k-points) to 56 s (bands at 66 k-points) on 16 vCPUs (AMD EPYC), summing to 9.5 min.", "Gaussian-process model of a hybrid's correction to the bands, 4 runs: 1 to 3 s each on 4 vCPUs (AMD EPYC), summing to 8 s.", "Our DFT code, HSE06+SOC single point with band energies, 6 runs (12 atoms, 3×3×3 k-mesh, light settings): from 91 s (bands at 6 k-points) to 1.7 min (bands at 9 k-points) on 32 vCPUs (AMD EPYC), summing to 9.6 min.", "BoltzTraP2, band interpolation and Boltzmann transport (12 atoms, 8 bands, 809 irreducible k-points): 26 s on 4 vCPUs (AMD EPYC).", "BoltzTraP2, band interpolation and search for valleys (12 atoms, 8 bands, 809 irreducible k-points): 22 s on 4 vCPUs (AMD EPYC).", "Together these used 7.7 vCPU-hours."]}}